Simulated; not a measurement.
{"formula": "CaYMgAg", "space_group": "P4mm", "property": "Bader charges", "method": {"name": "r²SCAN, with Bader's analysis of the density", "program": "our DFT code", "known_error": "In our tests on over 100 crystals, our DFT code's and VASP's mean charges of an element differed by 0.01 e in the median, and by about 0.3 e at most, in perchlorates, where our DFT code's match a calculation with all the electrons."}, "notes": ["A Bader charge is not an oxidation state: in a salt it's usually smaller, and in an alloy it also counts how the atoms share the space.", "Our own script averages the atoms' charges, and gives any maximum of the density on a bond between two like atoms of a non-metal or metalloid to those atoms.", "Electrons between the atoms, as in an electride, count as an atom's unless the density has a maximum there."], "values": {"mean_charges_e": {"Ca": 1.27, "Y": 1.31, "Mg": -0.77, "Ag": -1.81}, "mean_basin_volumes_Å3": {"Ca": 16.7, "Y": 20.5, "Mg": 33.5, "Ag": 36.6}}, "structure": {"cell": {"a": 3.725, "c": 7.73}, "sites": [["Ca", "1a", 0, 0, 0], ["Y", "1a", 0, 0, 0.4575], ["Mg", "1b", 0.5, 0.5, 0.717], ["Ag", "1b", 0.5, 0.5, 0.2496]], "relaxed_in": "r²SCAN", "starting_structure": "a calculated one from the Alexandria database"}, "ground_state": {"method": "r²SCAN", "program": "our DFT code", "energy_above_hull_meV_per_atom": 28, "magnetic_order": "none"}, "run_times": {"this_property": ["Our DFT code, r²SCAN single point with Bader charges (4 atoms, 1,960 k-points): 22 s on 4 vCPUs (AMD EPYC)."]}}